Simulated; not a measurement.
{"subject": "A step of wet etching: the In–N bond of In(OH)₂(H₂O)–NHIn(OH)₂(H₂O), attacked in water by HF, with 3 further water molecules", "context": "The cluster is a free molecule that stands for one site of InN, with no lattice to hold it. A metal starts with at most four neighbours here, fewer than it has in many solids, and so may react far more easily than its film. Its levels include its uptake of water, which is taken to be fast, so they aren't like for like with a nonmetal's. It can take up only the case's own few waters, which it shares with any second metal, so it may still have too few. The etchant is met in dilute HF. Clusters and etchants are crossed systematically, so this needn't be a workable etch, and one step's rate isn't a film's etch rate.", "cluster_smiles": "[OH][In]([OH])(<-[OH2])[NH:2][In:1]([OH])([OH])<-[OH2]", "etchant_smiles": "[FH:3]", "numbered_atoms": "1 is the centre, 2 leaves it, and 3 or an atom like it attacks. Protons on N, O, S and halogens are free to move, so the names are of the starting forms.", "total_charge": 0, "method": {"search": "A learned potential (OrbMol-v2), with a correction for the solvent that we fitted to DFT, searched at random for the complexes, intermediates and saddles, with protons passing directly or by way of the other molecules. It kept only paths on which the named etchant breaks the named bond, though a water may bind the centre too, and which leave the cluster's other bonds whole. So an attack by another of the molecules, on another bond or on a capping group may be faster. It also left out structures with a further bridge to a metal, which can be much lower. Most of that search ran on a quicker network that we taught to copy the potential, which then refined the lowest. A second search tried more of the waters on each metal, and other ways of sharing them and their protons, at the minima and saddles of the likelier paths, and a third did so again at those that then seemed to decide the barrier. DFT converged those that seemed clearly lower, and ωB97M-V chose among them. B3LYP-D4 binds each of a metal's ligands about 10 kJ/mol more weakly than ωB97M-V. That, and its liking for H₃O⁺, were then allowed for in choosing those forms, the paths and the side wells. All structures are closed shells, so no path by way of radicals, or of the solid's own electrons and holes, was searched.", "structures_and_vibrations": "B3LYP-D4 in PySCF, in a C-PCM continuum of water with SMD's radii (but at least 2 Å for metals), then converged the lowest candidates, followed each saddle downhill to both its ends by relaxations in short steps, and gave the vibrations, by differences of its forces. Its basis is def2-SVP on H to F, and def2-TZVP on heavier atoms without the main groups' f functions, with diffuse functions on N, chalcogens and halogens. Every structure, vibration and energy here is from DFT or beyond. ", "energies": "Final energies are single points by PySCF, in the def2-TZVPD basis with density fitting, in SMD's continuum of water at 25 °C, with SMD18's radii for Br and I and at least 2 Å for each metal. Elements past Kr have def2's scalar-relativistic core potentials, and there is no other relativity, no spin–orbit coupling and no counterpoise correction. The second continuum is C-PCM, with 1.2 times the van der Waals radii (1.32 Å for H, and at least 2.4 Å for metals) and no surface tensions. The values in a vacuum are on the same structures. There most ions with two or more negative charges don't bind their last electrons, which only the basis holds in. CCSD(T) is a composite estimate of its basis limit in a vacuum, with ωB97M-V's solvation energy added: Hartree–Fock in quadruple zeta, MP2's correlation extrapolated from triple and quadruple zeta (both by PySCF), and Psi4's DLPNO-CCSD(T) less its local MP2 in triple zeta, with its normal cut-offs, but for a tight one on pairs and looser ones on triples. The bases are jun-cc-pV(n+d)Z for H, B to F and Al to Cl, cc-pwCVnZ for the d block, and aug-cc-pwCVnZ less its highest diffuse shell for the heavier p block, with core potentials from Cu on. The d block's outer cores and the heavier p block's d shells are correlated, and other cores are frozen. On 14 small reactions of ours, the local approximation was 0.014 eV (0.6% of their mean size) from canonical CCSD(T) on average, and at most 0.04 eV (3%), and bound every complex a little too weakly.", "charges_and_bond_orders": "Charges, Wiberg's bond orders (both in intrinsic atomic orbitals) and frontier levels are ωB97M-V's in SMD. Atoms are numbered by their lines in that point's own structure, and angles are in degrees.", "free_energies": "A free energy adds to each method's energy the zero-point and thermal terms of a rigid rotor and harmonic oscillator, with Grimme's free-rotor entropy for soft modes, at 1 mol/L. Each state is the lowest arrangement that was found for it, with no symmetry number or entropy of conformers, so values are for one bond. Changes of conformer and of hydrogen bonds, the moves of protons away from an intermediate's centre or within the reactants' and products' complexes, and a metal's uptake of water are all taken to be fast.", "barriers_and_rates": "The barrier is the largest rise in free energy along the path, from the separate reactants, their complex, or any intermediate that is reached before that rise's top. B3LYP-D4, with estimated thermal terms, judges which minima off the path are so reached. But where such a minimum seemed deep enough to raise the barrier, and its way in lay within about 30 kJ/mol of that top, ωB97M-V at 25 °C settles it for all methods. Every method's barrier is along the path that is lowest by ωB97M-V, which needn't be its own lowest. Rates are Eyring's, with no tunnelling or recrossing. The continuum is that of pure water at 25 °C at every temperature, which is a rough stand-in for a hot or concentrated bath, and its own entropy is counted in the energy. Bringing molecules together costs a gas's entropy here, so a barrier from the separate reactants probably grows too fast with temperature, by roughly 15 kJ/mol in 100 K, and these rates give no reliable activation energy."}, "known_errors": "These calculations missed their check against measurements, in every method. On 31 measured rates of molecules in water, ωB97M-V's barriers are 13 kJ/mol (17%) off on average, which is over a hundredfold in rate. It orders 49 of 53 clearly different pairs of molecules' rates rightly, but its differences are about as far off as the measured ones are large. Against 19 etch rates of Si, Ge and their compounds, each taken as one site's barrier, it's 27 kJ/mol (30%) off, and orders only 16 of 21 clear pairs rightly, so it doesn't predict selectivities. Its 22 activation energies are 30 kJ/mol (51%) too low on average. No molecule tested an oxidation, fluoride's attack on Si, or any bond of Si or Ge but Si–O, and nothing tested HfO₂, ZrO₂, a low-k film or any III–V compound but AlN. For metals, ωB97M-V's barriers are 15 kJ/mol (29%) too low on average for eight exchanges on dissolved Al and Ga. Against nine etch rates of metals' oxides they are 44 (54%) too low, and order only 8 of 14 clear pairs rightly. In our own tests, three new searches in place of the one, with an earlier and less thorough way of following them up, moved 102 barriers by 4 kJ/mol (6%) on average, 13 of them by over 10, and by at most 26. Converging and vibrating the structures again in a triple-zeta basis on every atom moved 21 smaller cases' barriers by 1.2 kJ/mol (1.4%) on average, and by at most 4. The forces leave out the grid's response. Adding it, on a finer grid, moved 34 structures' free energies by 0.3 kJ/mol on average (0.4% of a typical barrier), and by at most 3.", "separate_reactants": {"about": "The zero of every level is the cluster alone at 1 mol/L, and the etchant together with its waters at 1 mol/L, each in the continuum. The cluster's form has NH₂(In)(In) and OH(In) in place of the named form's NH(In)(In) and OH₂(In), since none was found that is clearly lower by ωB97M-V. Its metal has taken up no more water there, so the other levels include any that it then binds.", "cluster": {"centre": "In6", "centre's_charge": 1.61, "centre's_neighbours": [{"atoms": "In6–N5", "group": "NH₂(In), which leaves", "length_ang": 2.187, "bond_order": 0.46, "charge": -1.01, "hydrogen_bonds_accepted": 0}, {"atoms": "In6–O7", "group": "OH", "length_ang": 2.103, "bond_order": 0.48, "charge": -0.92, "hydrogen_bonds_accepted": 1, "angle_from_the_leaving_atom": 97}, {"atoms": "In6–O8", "group": "OH", "length_ang": 2.077, "bond_order": 0.54, "charge": -0.97, "hydrogen_bonds_accepted": 1, "angle_from_the_leaving_atom": 99}, {"atoms": "In6–O9", "group": "OH", "length_ang": 2.053, "bond_order": 0.62, "charge": -0.98, "hydrogen_bonds_accepted": 0, "angle_from_the_leaving_atom": 119}], "highest_filled_eV": -10.499, "lowest_empty_eV": -0.056}, "etchant_with_its_waters": {"molecules": "HF + 3 H₂O", "highest_filled_eV": -11.694}}, "mechanism": "binding first: the metal takes a new group, beside its waters or in place of one, and the bond breaks afterwards", "lowest_path_found": [{"point": "the reactants' complex", "molecules": "In₂H₁₆NO₉⁺ + F⁻", "free_energy_at_25_C_kJ_per_mol": {"ωB97M-V": -65.5, "PBE0-D3(BJ)": -49.7, "r²SCAN-D4": -73.4, "LC-ωPBE-D3(BJ)": -57.8, "ωB97M-V in C-PCM": -82.0}, "energy_without_thermal_terms_by_ωB97M-V_kJ_per_mol": -135.4, "centre": "In6", "centre's_charge": 1.55, "centre's_neighbours": [{"atoms": "In6–N5", "group": "NH₂(In), which leaves", "length_ang": 2.202, "bond_order": 0.44, "charge": -1.0, "hydrogen_bonds_accepted": 0}, {"atoms": "In6–O4", "group": "OH", "length_ang": 2.082, "bond_order": 0.56, "charge": -1.01, "hydrogen_bonds_accepted": 0, "angle_from_the_leaving_atom": 166}, {"atoms": "In6–O7", "group": "OH₂", "length_ang": 2.377, "bond_order": 0.22, "charge": -0.72, "hydrogen_bonds_accepted": 0, "angle_from_the_leaving_atom": 85}, {"atoms": "In6–O8", "group": "OH₂", "length_ang": 2.29, "bond_order": 0.28, "charge": -0.78, "hydrogen_bonds_accepted": 0, "angle_from_the_leaving_atom": 93}, {"atoms": "In6–O11", "group": "OH₂", "length_ang": 2.356, "bond_order": 0.24, "charge": -0.76, "hydrogen_bonds_accepted": 0, "angle_from_the_leaving_atom": 83}, {"atoms": "In6–O12", "group": "OH", "length_ang": 2.139, "bond_order": 0.45, "charge": -0.94, "hydrogen_bonds_accepted": 1, "angle_from_the_leaving_atom": 90}], "imaginary_modes_counted_as_real_per_cm": ["55i"]}, {"point": "saddle 1", "what": "Between the two ends of its descents, In6–F10 forms.", "unstable_mode_per_cm": "105i", "that_mode_mostly_changes": ["In6–F10"], "free_energy_at_25_C_kJ_per_mol": {"ωB97M-V": -35.0, "PBE0-D3(BJ)": -30.4, "r²SCAN-D4": -43.0, "LC-ωPBE-D3(BJ)": -33.0, "ωB97M-V in C-PCM": -41.8}, "energy_without_thermal_terms_by_ωB97M-V_kJ_per_mol": -105.3, "centre": "In6", "centre's_charge": 1.61, "centre's_neighbours": [{"atoms": "In6–N5", "group": "NH₂(In), which leaves", "length_ang": 2.156, "bond_order": 0.5, "charge": -1.01, "hydrogen_bonds_accepted": 0}, {"atoms": "In6–O7", "group": "OH₂", "length_ang": 2.186, "bond_order": 0.34, "charge": -0.77, "hydrogen_bonds_accepted": 0, "angle_from_the_leaving_atom": 104}, {"atoms": "In6–O8", "group": "OH", "length_ang": 2.079, "bond_order": 0.53, "charge": -0.93, "hydrogen_bonds_accepted": 1, "angle_from_the_leaving_atom": 108}, {"atoms": "In6–O9", "group": "OH", "length_ang": 2.054, "bond_order": 0.6, "charge": -0.94, "hydrogen_bonds_accepted": 1, "angle_from_the_leaving_atom": 121}, {"atoms": "In6–F10", "group": "F", "length_ang": 2.799, "bond_order": 0.1, "charge": -0.68, "hydrogen_bonds_accepted": 3, "angle_from_the_leaving_atom": 79}]}, {"point": "intermediate 1", "what": "an intermediate with the bond whole, and a new group other than water on the metal", "molecules": "In₂H₁₄NO₈F + H₂O", "free_energy_at_25_C_kJ_per_mol": {"ωB97M-V": -68.7, "PBE0-D3(BJ)": -52.8, "r²SCAN-D4": -76.7, "LC-ωPBE-D3(BJ)": -61.8, "ωB97M-V in C-PCM": -91.8}, "energy_without_thermal_terms_by_ωB97M-V_kJ_per_mol": -134.1, "centre": "In6", "centre's_charge": 1.56, "centre's_neighbours": [{"atoms": "In6–N5", "group": "NH₂(In), which leaves", "length_ang": 2.231, "bond_order": 0.4, "charge": -1.01, "hydrogen_bonds_accepted": 0}, {"atoms": "In6–O7", "group": "OH₂", "length_ang": 2.294, "bond_order": 0.27, "charge": -0.76, "hydrogen_bonds_accepted": 0, "angle_from_the_leaving_atom": 99}, {"atoms": "In6–O8", "group": "OH", "length_ang": 2.147, "bond_order": 0.44, "charge": -0.93, "hydrogen_bonds_accepted": 1, "angle_from_the_leaving_atom": 87}, {"atoms": "In6–O9", "group": "OH₂", "length_ang": 2.374, "bond_order": 0.22, "charge": -0.72, "hydrogen_bonds_accepted": 0, "angle_from_the_leaving_atom": 87}, {"atoms": "In6–F10", "group": "F", "length_ang": 2.099, "bond_order": 0.41, "charge": -0.74, "hydrogen_bonds_accepted": 0, "angle_from_the_leaving_atom": 174}, {"atoms": "In6–O11", "group": "OH", "length_ang": 2.127, "bond_order": 0.46, "charge": -0.95, "hydrogen_bonds_accepted": 1, "angle_from_the_leaving_atom": 88}]}, {"point": "saddle 2", "what": "Between the two ends of its descents, In6–N5 breaks and H22 moves from O9 to N5.", "unstable_mode_per_cm": "145i", "that_mode_mostly_changes": ["N5–In6", "N5–H22"], "free_energy_at_25_C_kJ_per_mol": {"ωB97M-V": -10.5, "PBE0-D3(BJ)": -0.1, "r²SCAN-D4": -23.3, "LC-ωPBE-D3(BJ)": -3.0, "ωB97M-V in C-PCM": -33.1}, "energy_without_thermal_terms_by_ωB97M-V_kJ_per_mol": -77.0, "centre": "In6", "centre's_charge": 1.6, "centre's_neighbours": [{"atoms": "In6–N5", "group": "NH₂(In), which leaves", "length_ang": 2.972, "bond_order": 0.11, "charge": -1.02, "hydrogen_bonds_accepted": 1}, {"atoms": "In6–O7", "group": "OH₂", "length_ang": 2.249, "bond_order": 0.3, "charge": -0.77, "hydrogen_bonds_accepted": 0, "angle_from_the_leaving_atom": 104}, {"atoms": "In6–O8", "group": "OH", "length_ang": 2.087, "bond_order": 0.5, "charge": -0.92, "hydrogen_bonds_accepted": 1, "angle_from_the_leaving_atom": 80}, {"atoms": "In6–O9", "group": "OH₂", "length_ang": 2.297, "bond_order": 0.25, "charge": -0.74, "hydrogen_bonds_accepted": 0, "angle_from_the_leaving_atom": 61}, {"atoms": "In6–F10", "group": "F", "length_ang": 2.063, "bond_order": 0.45, "charge": -0.72, "hydrogen_bonds_accepted": 0, "angle_from_the_leaving_atom": 157}, {"atoms": "In6–O11", "group": "OH", "length_ang": 2.076, "bond_order": 0.52, "charge": -0.93, "hydrogen_bonds_accepted": 1, "angle_from_the_leaving_atom": 78}], "other_changing_bonds": [{"atoms": "N5–H22", "length_ang": 1.782, "bond_order": 0.11}]}, {"point": "the products' complex", "molecules": "InH₈O₅F + InH₈NO₄", "free_energy_at_25_C_kJ_per_mol": {"ωB97M-V": -82.5, "PBE0-D3(BJ)": -64.2, "r²SCAN-D4": -93.0, "LC-ωPBE-D3(BJ)": -77.4, "ωB97M-V in C-PCM": -106.9}, "energy_without_thermal_terms_by_ωB97M-V_kJ_per_mol": -137.7, "centre": "In6", "centre's_charge": 1.59, "centre's_neighbours": [{"atoms": "In6–N5", "group": "NH₃(In), which leaves", "length_ang": 6.131, "bond_order": 0, "charge": -0.81, "hydrogen_bonds_accepted": 0}, {"atoms": "In6–O1", "group": "OH₂", "length_ang": 2.368, "bond_order": 0.22, "charge": -0.72, "hydrogen_bonds_accepted": 0}, {"atoms": "In6–O8", "group": "OH₂", "length_ang": 2.256, "bond_order": 0.29, "charge": -0.76, "hydrogen_bonds_accepted": 0}, {"atoms": "In6–O9", "group": "OH", "length_ang": 2.111, "bond_order": 0.46, "charge": -0.92, "hydrogen_bonds_accepted": 1}, {"atoms": "In6–F10", "group": "F", "length_ang": 2.096, "bond_order": 0.41, "charge": -0.74, "hydrogen_bonds_accepted": 0}, {"atoms": "In6–O11", "group": "OH", "length_ang": 2.087, "bond_order": 0.54, "charge": -1.02, "hydrogen_bonds_accepted": 0}, {"atoms": "In6–O13", "group": "OH₂", "length_ang": 2.272, "bond_order": 0.28, "charge": -0.76, "hydrogen_bonds_accepted": 0}], "imaginary_modes_counted_as_real_per_cm": ["51i"]}], "barrier": {"at_25_C_kJ_per_mol": {"ωB97M-V": 58.1, "PBE0-D3(BJ)": 52.7, "r²SCAN-D4": 53.4, "LC-ωPBE-D3(BJ)": 58.8, "ωB97M-V in C-PCM": 58.7}, "range_over_the_methods_kJ_per_mol": 6.1, "that_range_as_percent_of_ωB97M-V's_barrier": 10, "by_ωB97M-V_it_runs": "from intermediate 1 to saddle 2", "its_parts_by_ωB97M-V_kJ_per_mol": {"energy_in_a_vacuum": 69.2, "the_continuum": -12.1, "zero_point_energy": -1.5, "thermal_enthalpy": -2.8, "minus_T_times_entropy": 5.3}, "the_same_rise_by_the_structures'_B3LYP-D4_kJ_per_mol": 57.8}, "rates": [{"celsius": 25, "barrier_by_ωB97M-V_kJ_per_mol": 58.1, "log10_of_the_rate_per_second_with_1_mol_per_L_of_etchant": {"ωB97M-V": 2.6, "PBE0-D3(BJ)": 3.6, "r²SCAN-D4": 3.4, "LC-ωPBE-D3(BJ)": 2.5, "ωB97M-V in C-PCM": 2.5}}, {"celsius": 80, "barrier_by_ωB97M-V_kJ_per_mol": 59.0, "log10_of_the_rate_per_second_with_1_mol_per_L_of_etchant": {"ωB97M-V": 4.1, "PBE0-D3(BJ)": 4.9, "r²SCAN-D4": 4.8, "LC-ωPBE-D3(BJ)": 4.0, "ωB97M-V in C-PCM": 4.1}}], "net_reaction": {"about": "That bond's reaction with the neutral reagent, between separate molecules in the continuum with no explicit water, each at 1 mol/L but for water, which is pure. The form of [OH][In]([OH])(<-[OH2])[NH][In]([OH])([OH])<-[OH2] that is used has NH₂(In)(In) and OH(In) in place of the named form's NH(In)(In) and OH₂(In), since none was found that is clearly lower by ωB97M-V. The form of [NH2][In]([OH])([OH])<-[OH2] that is used has NH₃(In) and OH(In) in place of the named form's NH₂(In) and OH₂(In), since none was found that is clearly lower by ωB97M-V. Against eight measured equilibria, ωB97M-V's net reactions are 28 kJ/mol (109%) too favourable for the four in which HF replaces a borate's OH, and 6 (47%) off on average for the rest. Against the NBS tables (Wagman et al., J. Phys. Chem. Ref. Data 11, Suppl. 2, 1982), ωB97M-V in SMD hydrates a lone HF 14 kJ/mol (43%) too weakly, and a water 4 kJ/mol (16%) too strongly, which by itself makes the side with HF too high.", "smiles": "F + [OH][In]([OH])(<-[OH2])[NH][In]([OH])([OH])<-[OH2] >> [NH2][In]([OH])([OH])<-[OH2] + [OH][In]([OH])(<-[OH2])[F]", "free_energy_at_25_C_kJ_per_mol": {"ωB97M-V": -48.1, "PBE0-D3(BJ)": -40.7, "r²SCAN-D4": -46.2, "LC-ωPBE-D3(BJ)": -49.3, "CCSD(T)": -46.6, "ωB97M-V in C-PCM": -39.7}, "energy_without_thermal_terms_by_ωB97M-V_kJ_per_mol": -21.3}, "starts_in_the_search": 10293, "series": ["M(OH)₂(H₂O)–NHM(OH)₂(H₂O), in which what changes is the element M", "In(OH)₂(H₂O)–NHIn(OH)₂(H₂O) with each etchant"], "structures_ang": {"the separate cluster": ["O -2.229 1.832 -2.469", "In -0.984 1.252 -0.965", "O -0.206 2.539 0.424", "O -2.220 -0.074 0.320", "N 0.563 -0.207 -1.372", "In 1.303 -1.024 0.517", "O -0.541 -1.756 1.215", "O 1.794 0.762 1.458", "O 2.682 -2.544 0.463", "H -2.648 2.674 -2.230", "H 0.494 2.023 0.883", "H -1.608 -0.803 0.740", "H -2.925 -0.537 -0.162", "H 0.206 -0.956 -1.974", "H -0.545 -1.877 2.176", "H 1.962 0.624 2.402", "H 3.574 -2.164 0.467", "H 1.327 0.236 -1.892"], "the reactants' complex": ["O 2.646 0.564 0.546", "In 1.816 -0.769 -0.839", "O 3.044 -1.970 -1.966", "O -2.495 1.108 2.263", "N -0.343 -0.809 -0.863", "In -1.254 0.132 0.907", "O -3.088 -1.315 0.472", "O 0.358 1.755 1.006", "O 1.709 -2.281 0.896", "F 0.020 2.701 -1.418", "O -2.173 1.588 -0.700", "O -0.280 -1.300 2.163", "O 1.669 0.999 -2.305", "H 3.012 0.072 1.296", "H 3.116 -1.611 -2.863", "H -2.468 0.636 3.108", "H -3.335 -1.377 -0.466", "H -0.651 -1.785 -0.901", "H -3.888 -0.998 0.924", "H 1.275 1.332 0.960", "H 0.924 -1.940 1.477", "H 1.475 -3.180 0.616", "H -0.698 -0.371 -1.717", "H -2.752 2.251 -0.294", "H -1.391 2.097 -1.077", "H 0.289 2.249 0.145", "H -0.075 -0.937 3.037", "H 1.020 1.709 -1.973", "H 2.518 1.451 -2.435"], "saddle 1": ["O 1.068 -1.516 1.552", "In 1.683 -0.911 -0.358", "O 3.282 -1.699 -1.376", "O 0.353 -2.511 -1.285", "N 0.241 0.533 -1.121", "In -1.482 0.811 0.146", "O -1.414 -0.914 1.487", "O -0.999 2.214 1.601", "O -3.345 1.148 -0.650", "F -1.993 -1.748 -0.865", "O -3.017 -0.391 -2.920", "O 1.543 2.166 2.272", "O 2.956 0.731 0.597", "H 1.561 -1.034 2.235", "H 4.094 -1.257 -1.085", "H 0.489 -3.395 -0.909", "H -0.627 -2.273 -1.130", "H -0.078 0.246 -2.052", "H -0.417 -1.162 1.616", "H -1.278 3.103 1.333", "H 0.700 1.440 -1.244", "H -3.618 2.058 -0.456", "H -1.742 -1.569 0.821", "H -2.615 -1.027 -2.283", "H -3.262 0.338 -2.308", "H 0.565 2.190 2.028", "H 1.579 1.788 3.163", "H 2.416 1.301 1.235", "H 3.356 1.340 -0.044"], "intermediate 1": ["O 1.177 -2.346 0.013", "In 1.301 -0.752 1.369", "O -0.560 -1.655 2.347", "O 2.406 -0.993 3.087", "N 0.096 0.924 0.787", "In -1.571 0.424 -0.609", "O -0.767 -1.548 -1.463", "O -2.476 -0.602 1.046", "O -2.627 2.417 0.131", "F -3.263 0.124 -1.816", "O -0.541 1.516 -2.116", "O 1.998 0.873 -2.174", "O 3.044 0.173 0.147", "H 1.987 -2.393 -0.518", "H -1.394 -1.270 1.859", "H -2.611 3.111 -0.549", "H 3.271 -0.572 2.974", "H -0.317 1.340 1.627", "H -1.451 -2.237 -1.453", "H -3.141 -1.237 0.743", "H 0.680 1.653 0.370", "H -3.567 2.288 0.338", "H 0.013 -1.919 -0.911", "H -0.948 1.363 -2.981", "H 2.454 1.622 -2.584", "H -0.654 -1.418 3.283", "H 1.016 1.128 -2.162", "H 3.758 -0.460 -0.030", "H 2.686 0.448 -0.754"], "saddle 2": ["O 1.062 -2.135 -0.163", "In 1.154 -0.571 1.240", "O -0.719 -1.452 2.236", "O 2.239 -1.053 2.937", "N 0.055 1.218 0.894", "In -1.906 0.064 -1.017", "O -1.153 -2.025 -1.374", "O -2.689 -0.666 0.774", "O -2.161 2.241 -0.331", "F -3.561 0.007 -2.248", "O -0.423 0.760 -2.292", "O 2.090 1.468 -1.975", "O 3.050 0.190 0.121", "H 1.806 -2.082 -0.782", "H -0.725 -2.420 2.281", "H -2.909 2.364 0.278", "H 3.178 -0.885 2.773", "H -0.214 1.544 1.829", "H -1.727 -2.696 -0.971", "H -3.156 0.042 1.245", "H 0.732 1.907 0.553", "H -1.352 2.099 0.246", "H -0.228 -2.115 -0.902", "H -0.416 0.207 -3.088", "H 1.118 1.214 -2.063", "H -1.538 -1.181 1.684", "H 2.095 2.431 -1.870", "H 2.735 0.717 -0.677", "H 3.561 0.811 0.664"], "the products' complex": ["O -1.707 -3.070 2.034", "In 1.660 1.524 -0.438", "O 2.863 3.164 -0.045", "O 1.998 -0.391 0.362", "N 2.950 0.963 -2.249", "In -2.025 -1.215 0.598", "O -0.096 1.730 -1.569", "O -2.211 0.561 -0.782", "O -0.920 -0.146 2.044", "F -3.843 -0.767 1.538", "O -2.962 -2.546 -0.708", "O 0.363 1.941 1.393", "O -0.058 -1.680 -0.440", "H -1.708 -3.916 1.556", "H 2.552 3.605 0.759", "H -1.497 0.049 2.797", "H 1.954 -0.358 1.330", "H 3.918 0.784 -1.970", "H 0.050 1.551 -2.509", "H -0.865 -3.047 2.517", "H 2.609 0.116 -2.711", "H 2.973 1.704 -2.955", "H -1.340 1.026 -1.092", "H -2.348 -2.779 -1.420", "H -0.199 1.107 1.654", "H -2.766 1.260 -0.402", "H -0.269 2.660 1.241", "H 0.782 -1.202 -0.083", "H 0.142 -2.628 -0.451"]}, "run_times": ["search by a learned potential (OrbMol-v2) plus a model of solvation (29 atoms): 861 s on 32 vCPUs (Intel Xeon).", "convergence of saddles, with the descents to their ends, by B3LYP-D4 in C-PCM water, in PySCF, 3 runs (29 atoms): 869 to 1,094 s each on 16 vCPUs (AMD EPYC, Intel Xeon).", "relaxation of the lowest candidates by B3LYP-D4 in C-PCM water, in PySCF, 6 runs (29 atoms): 306 to 831 s each on 16 vCPUs (AMD EPYC, Intel Xeon).", "search by a learned potential (OrbMol-v2) plus a model of solvation, 10 runs (11 to 29 atoms): 42 to 1,805 s each on 16 vCPUs (AMD EPYC, Intel Xeon).", "vibrations by B3LYP-D4 in C-PCM water, in PySCF, 6 runs (29 atoms): 842 to 1,506 s each on 32 vCPUs (AMD EPYC, Intel Xeon).", "def2-TZVPD single points in PySCF, in four functionals in SMD water, and in ωB97M-V also in C-PCM and a vacuum, 9 runs (29 atoms): 824 to 1,206 s each on 8 vCPUs (AMD EPYC, Intel Xeon).", "relaxation of the lowest candidates by B3LYP-D4 in C-PCM water, in PySCF (18 atoms): 247 s on 8 vCPUs (AMD EPYC).", "vibrations by B3LYP-D4 in C-PCM water, in PySCF (18 atoms): 403 s on 16 vCPUs (AMD EPYC).", "relaxation of the lowest candidates by B3LYP-D4 in C-PCM water, in PySCF, 9 runs (2 to 11 atoms): 12 to 146 s each on 4 vCPUs (AMD EPYC, Intel Xeon).", "vibrations by B3LYP-D4 in C-PCM water, in PySCF, 5 runs (2 to 11 atoms): 7 to 174 s each on 4 vCPUs (AMD EPYC, Intel Xeon).", "def2-TZVPD single points in PySCF, in four functionals in SMD water, and in ωB97M-V also in C-PCM and a vacuum, 6 runs (2 to 18 atoms): 11 to 525 s each on 4 vCPUs (AMD EPYC, Intel Xeon).", "search by a learned potential (OrbMol-v2) plus a model of solvation, 2 runs (2 to 9 atoms): 11 to 129 s each on 4 vCPUs (AMD EPYC)."]}